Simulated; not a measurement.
{"formula": "Cd2Sn2AsP3", "space_group": "C2", "property": "point defect", "of": {"defect": "Cd vacancy"}, "method": {"name": "HSE06 supercell at one k-point, with the atoms held where r²SCAN+rVV10 left them after a search in PBEsol, and corrected for its size", "program": "VASP 6.6.1, with our DFT code for the band gap and the permittivities, and pydefect 0.10.1 for the correction"}, "notes": ["Charges from +2 to −2 were calculated, in a supercell of 48 atoms whose images lie 11.1 Å apart. There, at one mean-value k-point, away from Γ, VASP relaxed 29 defect structures with PBEsol, and then, with r²SCAN+rVV10, the best at each charge that the defect held. A relaxation stops, often at its first step in the second functional, once it is predicted to gain under 4 meV more in the first or 8 meV in the second, and that gain is counted. One that runs out of steps may have up to 50 meV left. The size correction (after Kumagai and Oba) uses a static permittivity of 13.9 to 14.3 by axis."], "caution": "Some of these results are doubtful; see the notes after them.", "values": {"host_band_gap_eV": 0.97, "stable_charges": [2, 1, 0, -2], "further_charges_may_be_stable": true, "transition_levels": [{"charges": "+2/+1", "above_valence_band_eV": 0.25, "below_conduction_band_eV": 0.71}, {"charges": "+1/0", "above_valence_band_eV": 0.37, "below_conduction_band_eV": 0.6}, {"charges": "0/-2", "above_valence_band_eV": 0.49, "below_conduction_band_eV": 0.48}]}, "structure": {"cell": {"a": 13.079, "b": 5.939, "c": 5.977, "beta": 116.97}, "sites": [["Cd", "4c", 0.1297, 0, 0.8697], ["Sn", "4c", 0.1256, 0.511, 0.3785], ["As", "2a", 0, 0.2561, 0], ["P", "2b", 0, 0.751, 0.5], ["P", "4c", 0.2505, 0.2596, 0.7409]], "relaxed_in": "r²SCAN+rVV10", "starting_structure": "a calculated one from the Open Quantum Materials Database"}, "ground_state": {"method": "r²SCAN+rVV10", "program": "our DFT code", "energy_above_hull_meV_per_atom": 2, "magnetic_order": "none"}, "notes_on_the_results": {"notes": ["VASP then ran HSE06 on four of the defect's structures and on the perfect cell, with the atoms held. Those are the states that were stable in r²SCAN or might become so, and the hybrid hasn't tested any other charge. The valence-band top is the perfect cell's highest level, moved by r²SCAN's step from its k-point to the true top, and the gap of 1.0 eV is HSE06's by our DFT code. These values leave out spin–orbit coupling, which narrows the ground state's gap by 0.02 eV.", "As the Fermi level rises through the gap, the defect's charge goes from +2 to +1, then 0, then −2. (+2/+1) lies 0.25 eV above the valence-band top and 0.71 eV below the conduction-band bottom. (+1/0) lies 0.37 eV above the valence-band top and 0.60 eV below the conduction-band bottom. (0/−2) lies 0.49 eV above the valence-band top and 0.48 eV below the conduction-band bottom. It takes more than one electron at once (negative U), and there the charge −1 lies 0.39 eV higher by a hydrogen-like estimate.", "Counting from the valence-band top, the study from r²SCAN+rVV10's energies, in the same gap, has (+2/0) at 0.26 eV; (0/−2) at 0.45 eV. Not all of that study's levels are settled.", "At a charge of −2, its 3 nearest P (at first 2.56 Å away) move about 0.3 Å inwards, and its nearest As (at first 2.64 Å away) moves about 0.4 Å inwards. At a charge of 0, one As atom nearby moves 2.4 Å, into the empty site, and then has 3 P at 2.44 Å. At a charge of +1, with one unpaired electron and 45% of the atoms' spin on two Sn, one As atom nearby moves 2.5 Å, into the empty site, and then has 3 P at 2.42 to 2.45 Å. At a charge of +2, one P atom nearby moves 2.6 Å, into the empty site, and then has 2 P at 2.30 Å and 1 As at 2.41 Å.", "At a charge of 0 or above, the vacancy's holes can bond the anions around it in many ways. So further starting structures brought those anions together, or moved one towards the empty site. The most promising new structures, if any, were also relaxed in r²SCAN+rVV10, and count where it finds them clearly lower. A still lower one isn't ruled out. That near the valence-band top, and at so high a charge, (+2/+1) may not lie in the gap at all, given the error of the correction for the cell's size.", "At a charge of 0 and +1 it has in effect become As on Cd's site beside a vacancy of As. At a charge of +2 it has in effect become P on Cd's site beside a vacancy of P. No barrier to that change was calculated, so a plain vacancy may persist, with other levels. Only the nearest neighbours are listed, so longer bonds may be left out.", "The study in r²SCAN has these doubts, which the hybrid hasn't tested. With the Fermi level at the valence-band top, Sn on Cd's site and a distant vacancy of Sn together cost 0.7 eV less, so there this vacancy may turn into such a pair.", "The charge +1 is stable by only 0.06 eV, which is within this method's error, so it may not be stable at all.", "The remaining notes are on the crystal's structure and ground state.", "At its size, the gap in r²SCAN+rVV10 is typically 20 to 40% too narrow, by our tests, and can be under half the real one."], "on_the_method": {"known_error": "This sort of defect wasn't checked systematically, but donors' levels deeper than 0.1 eV were 0.3 eV from measured ones on average, and anion vacancies' 0.5 eV."}}, "run_times": {"this_property": ["Our DFT code, r²SCAN single point, 2 runs (8 atoms): 12 s (48 k-points) and 27 s (200 k-points) on 4 vCPUs.", "Our DFT code, r²SCAN single point with band energies, 2 runs (8 atoms, 128 k-points): 17 s (bands at 5 k-points) and 34 s (bands at 194 k-points) on 4 vCPUs (Intel Xeon 6975P-C).", "Our DFT code, HSE06 single point (8 atoms, 75 k-points): 68 s on 16 vCPUs (AMD EPYC).", "Our DFT code, r²SCAN single point with band energies (8 atoms, 5×5×5 k-mesh, bands at 4 k-points): 10 s on 4 vCPUs (Intel Xeon 6975P-C).", "Our DFT code, r²SCAN DFPT Γ-point phonons, permittivity and Born charges with their ground state (8 atoms, 200 k-points, further k-points of its own for the field's response): 20 min on 4 vCPUs (Intel Xeon Platinum 8259CL).", "pydefect, finite-size charge corrections, 23 runs: 2 to 4 s each on 4 vCPUs, summing to 77 s.", "Its runs, timed or not, include those on the perfect crystal, and the semilocal search for the defect's structures."]}}